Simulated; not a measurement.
{"formula": "SrCu5Ga7", "space_group": "Imm2", "property": "Bader charges", "method": {"name": "r²SCAN, with Bader's analysis of the density", "program": "our DFT code", "known_error": "In our tests on over 100 crystals, our DFT code's and VASP's mean charges of an element differed by 0.01 e in the median, and by about 0.3 e at most, in perchlorates, where our DFT code's match a calculation with all the electrons."}, "notes": ["Sites are numbered by element in the order of the structure's list, and are given only where an element's atoms differ by 0.05 e or more.", "A Bader charge is not an oxidation state: in a salt it's usually smaller, and in an alloy it also counts how the atoms share the space.", "Our own script averages the atoms' charges, and gives any maximum of the density on a bond between two like atoms of a non-metal or metalloid to those atoms.", "Electrons between the atoms, as in an electride, count as an atom's unless the density has a maximum there."], "values": {"mean_charges_e": {"Sr": 1.26, "Cu": -0.21, "Ga": -0.03}, "charges_of_unlike_sites_e": {"Ga1": -0.06, "Ga2": -0.01, "Ga3": -0.07, "Ga4": -0.04, "Ga5": 0.01}, "mean_basin_volumes_Å3": {"Sr": 16.8, "Cu": 13.7, "Ga": 16.2}}, "structure": {"cell": {"a": 5.175, "b": 8.82, "c": 8.698}, "sites": [["Sr", "2a", 0, 0, 0], ["Cu", "2b", 0, 0.5, 0.2699], ["Cu", "8e", 0.2476, 0.2505, 0.7491], ["Ga", "2a", 0, 0, 0.3534], ["Ga", "2a", 0, 0, 0.652], ["Ga", "2b", 0, 0.5, 0.735], ["Ga", "4d", 0, 0.2863, 0.4926], ["Ga", "4d", 0, 0.3497, 0.0113]], "relaxed_in": "r²SCAN", "starting_structure": "a calculated one from the Alexandria database"}, "ground_state": {"method": "r²SCAN", "program": "our DFT code", "energy_above_hull_meV_per_atom": 60, "magnetic_order": "none"}, "run_times": {"this_property": ["Our DFT code, r²SCAN single point with Bader charges (13 atoms, 500 k-points): 29 s on 16 vCPUs (AMD EPYC)."]}}